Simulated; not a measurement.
{"guest": "Sn", "face": "Ni(111)", "about": "Sn in place of Ni, from the face inwards. That bears on whether it gathers at the face of a growing film of Ni, or is buried in it.", "method": "Plane-wave PAW DFT in VASP 6.6.1, with its usual datasets at 450 eV. rev-vdW-DF2 made the structures, from the proposals of the learned potential PET-MAD. RPBE, BEEF-vdW and r²SCAN+rVV10 are single points on those, with all lengths scaled to each one's own lattice. The face is an ideal one, in a small cell with no other defect, and energies are electronic unless they say otherwise. The slab is Ni54, 10.1 Å thick with its lowest 18 atoms held, in a cell of 0.48 nm² by 23.6 Å. Its k-mesh is 3×3 for structures and 5×5 for energies, which are extrapolated from a Gaussian smearing of 0.2 eV, and have a dipole correction. The slab is a ferromagnet in every run, and rev-vdW-DF2's nonlocal term has its form for spin. Against rev-vdW-DF2's, lengths are +1.8% in RPBE, +1.2% in BEEF-vdW, -0.6% in r²SCAN+rVV10. The guest is counted from solid α-Sn, and the atom that it replaces from ferromagnetic solid Ni.", "search": "One Ni atom was replaced in each of 3 of its planes. At each site, PET-MAD relaxed 32 starts up to 1.5 Å off the site, and DFT the lowest one or two that stayed within 2.4 Å of it and left the other atoms on theirs. Any structure in which whole planes of the film had slid was set aside, even if lower, since these values are for the unfaulted film. The guest may be lower between the atoms, on top of the face, or where a neighbour has filled the site, none of which is sought here, and nor is any barrier.", "known_errors": ["Our check against measurements, mostly quoted ones, had only lone atoms in pure metals, with no halogen and only two on a lattice site. It added the interstitials' zero-point energies. For the deepest H's energy against the enthalpy of solution in the bulk, in 14 cases (H), rev-vdW-DF2 was off by a mean 0.11 eV (24% of their mean size), and by 21% in the changes between them, which met our mark. The first figure is 42% in RPBE, 52% in BEEF-vdW and 23% in r²SCAN+rVV10. For the face's state against the deepest, beside the enthalpy of segregation, in 15 cases (C, S, Si and H), rev-vdW-DF2 was off by a mean 0.29 eV (23% of their mean size), and by 56% in the changes between them, which missed our mark. The first figure is 25% in RPBE, 25% in BEEF-vdW and 30% in r²SCAN+rVV10. Those on a lattice site were off by 0.70 eV (50%) and 0.75 eV (79%), against measurements that we had marked beforehand as weak.", "In random samples, the differences between a case's states and tops moved by a mean 0.01 eV (1% of their mean size) and at most 0.10 eV, in 174 cases, with two more k-points each way in rev-vdW-DF2. Lone atoms' formation energies then moved by a mean 0.01 eV (1% of their mean size) and at most 0.14 eV, in 171 cases. The Bader charges' grid wasn't tested.", "Our DFT code, a second code with its own datasets, differed on the energies between states and tops by a mean 0.02 eV (1% of their mean size) and at most 0.14 eV, in 122 cases, and in r²SCAN+rVV10 by a mean 0.02 eV (1% of their mean size) and at most 0.15 eV, in 122 cases. It didn't repeat the formation energies.", "On lattice sites, a larger slab moved those differences in rev-vdW-DF2 by a mean 0.11 eV (13% of their mean size) and at most 0.53 eV, in 18 cases, and the formation energies by a mean 0.09 eV (5% of their mean size) and at most 0.59 eV, in 20 cases.", "Between the atoms, a larger slab moved those differences in rev-vdW-DF2 by a mean 0.08 eV (4% of their mean size) and at most 0.37 eV, in 9 cases, and the formation energies by a mean 0.05 eV (4% of their mean size) and at most 0.20 eV, in 9 cases.", "With three times the starts, on the same potential, 1 of 119 states and 1 of 15 tops were new or over 0.05 eV lower."], "sites": [{"site_under_the_outermost_atoms_Å": 0.0, "the_guest_lies": "in the site", "formation_energy_eV": {"rev-vdW-DF2": -1.63, "RPBE": -1.39, "BEEF-vdW": -1.45, "r²SCAN+rVV10": -1.5, "range": "0.24 eV, 16% of their mean size", "signs": "agree"}, "energy_over_that_at_4.0_Å_eV": {"rev-vdW-DF2": -1.61, "RPBE": -1.45, "BEEF-vdW": -1.44, "r²SCAN+rVV10": -1.66, "range": "0.22 eV, 14% of their mean size", "signs": "agree"}, "in_rev-vdW-DF2": {"move_off_the_site_Å": 0.59, "height_over_the_clean_face's_outermost_atoms_Å": 0.59, "nearest_neighbours_Å": {"Ni": [2.58, 2.58, 2.58, 2.58, 2.58, 2.58, 2.94, 2.94, 2.94]}, "bader_charge_e": 0.41, "largest_move_of_a_film_atom_Å": 0.04, "change_of_the_cell's_moment_μB": -2.0, "it_and_its_neighbours_Å": "Sn 0.00 0.00 0.59; Ni -2.51 0.00 0.00; Ni 1.25 2.17 0.00; Ni -1.26 -2.17 0.00; Ni 2.51 0.00 0.00; Ni 1.26 -2.17 0.00; Ni -1.25 2.17 0.00; Ni -1.23 0.71 -1.98; Ni 1.23 0.71 -1.98; Ni 0.00 -1.42 -1.98"}}, {"site_under_the_outermost_atoms_Å": 2.0, "the_guest_lies": "in the site", "formation_energy_eV": {"rev-vdW-DF2": -0.06, "RPBE": 0.04, "BEEF-vdW": -0.03, "r²SCAN+rVV10": 0.2, "range": "0.26 eV, of values near zero", "signs": "differ"}, "energy_over_that_at_4.0_Å_eV": {"rev-vdW-DF2": -0.04, "RPBE": -0.01, "BEEF-vdW": -0.03, "r²SCAN+rVV10": 0.04, "range": "0.08 eV, of values near zero", "signs": "differ"}, "in_rev-vdW-DF2": {"move_off_the_site_Å": 0.09, "height_over_the_clean_face's_outermost_atoms_Å": -1.9, "nearest_neighbours_Å": {"Ni": [2.52, 2.52, 2.52, 2.52, 2.52, 2.52, 2.55, 2.55, 2.55, 2.59, 2.59, 2.59]}, "bader_charge_e": 0.64, "largest_move_of_a_film_atom_Å": 0.19, "change_of_the_cell's_moment_μB": -3.0, "it_and_its_neighbours_Å": "Sn 0.00 0.00 -1.90; Ni -1.26 -2.18 -1.95; Ni 1.26 -2.18 -1.95; Ni -2.52 0.00 -1.95; Ni 2.52 0.00 -1.95; Ni 1.26 2.18 -1.95; Ni -1.26 2.18 -1.95; Ni -1.27 -0.73 0.19; Ni 0.00 1.47 0.19; Ni 1.27 -0.73 0.19; Ni 0.00 -1.46 -4.04; Ni 1.26 0.73 -4.04; Ni -1.26 0.73 -4.04"}}, {"site_under_the_outermost_atoms_Å": 4.0, "the_guest_lies": "in the site", "formation_energy_eV": {"rev-vdW-DF2": -0.02, "RPBE": 0.05, "BEEF-vdW": -0.01, "r²SCAN+rVV10": 0.15, "range": "0.17 eV, of values near zero", "signs": "too near zero to tell"}, "in_rev-vdW-DF2": {"move_off_the_site_Å": 0.06, "height_over_the_clean_face's_outermost_atoms_Å": -3.95, "nearest_neighbours_Å": {"Ni": [2.52, 2.52, 2.52, 2.52, 2.52, 2.52, 2.57, 2.57, 2.57, 2.57, 2.57, 2.57]}, "bader_charge_e": 0.59, "largest_move_of_a_film_atom_Å": 0.16, "change_of_the_cell's_moment_μB": -2.6, "it_and_its_neighbours_Å": "Sn 0.00 0.00 -3.95; Ni -1.26 -2.18 -3.96; Ni -2.52 0.00 -3.96; Ni -1.26 2.19 -3.96; Ni 1.26 2.19 -3.96; Ni 1.26 -2.18 -3.96; Ni 2.52 0.00 -3.96; Ni 0.00 1.47 -1.84; Ni -1.27 -0.73 -1.84; Ni 1.27 -0.73 -1.84; Ni -1.26 0.73 -6.06; Ni 0.00 -1.46 -6.06; Ni 1.27 0.73 -6.06"}}], "run_times": ["rev-vdW-DF2 single points on a crystal at several volumes in VASP, 2 runs (1 to 2 atoms): 356 to 444 s each on 16 vCPUs (AMD EPYC).", "RPBE single points on a crystal at several volumes in VASP, 2 runs (1 to 2 atoms): 39 to 41 s each on 16 vCPUs (AMD EPYC, Intel Xeon).", "BEEF-vdW single points on a crystal at several volumes in VASP, 2 runs (1 to 2 atoms): 380 to 406 s each on 16 vCPUs (AMD EPYC, Intel Xeon).", "r²SCAN+rVV10 single points on a crystal at several volumes in VASP, 2 runs (1 to 2 atoms): 106 to 303 s each on 16 vCPUs (AMD EPYC).", "a search with the learned potential PET-MAD, 4 runs (54 atoms): 56 to 63 s each on 16 vCPUs (AMD EPYC).", "rev-vdW-DF2 relaxation of a slab in VASP, with the learned potential PET-MAD choosing the steps, 5 runs (54 atoms): 1,400 to 2,466 s each on 16 vCPUs (AMD EPYC, Intel Xeon).", "rev-vdW-DF2 single point on a slab in VASP, with Bader's charges by critic2, 4 runs (54 atoms): 2,425 to 4,289 s each on 16 vCPUs (AMD EPYC).", "RPBE, BEEF-vdW and r²SCAN+rVV10 single points on a slab in VASP, 4 runs (54 atoms): 7,144 to 18,597 s each on 16 vCPUs (AMD EPYC, Intel Xeon)."]}